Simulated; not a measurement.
{"formula": "NiCoF4", "space_group": "Cmmm", "property": "lattice thermal conductivity", "of": {"temperature_K": 600}, "method": {"name": "the phonons' Boltzmann equation with three-phonon, four-phonon and isotope scattering but none by spins, and wave-like tunnelling between branches, on forces from r²SCAN+U", "program": "The DFT code, phono3py 4.13 and FourPhonon 1.3, with our own scripts for the force constants", "known_error": "In our test of r²SCAN near 300 K on 7 crystals with such strongly damped phonons, it was typically a factor of 1.4 from the measured value, and mostly too low. None of those was a metal or a magnet, or held hydrogen."}, "notes": ["The crystal is taken as perfectly ordered, and any mixing of its elements on one kind of site, as in a solid solution, would usually lower the conductivity, and greatly if their masses differ widely.", "The conductivity is a mean over directions, for the perfect lattice as it is at 0 K, whether or not that survives to this temperature.", "The force constants were fitted to the forces in 156 randomly displaced supercells, with Born charges found by perturbation theory with PBEsol+U, on the crystal as relaxed in that, with a U of 3.32 eV on Co and 6.2 eV on Ni.", "The forces are those of the ferrimagnetic state that was calculated, at 0 K. Heat that the spins carry is left out, and so is their scattering of phonons. That scattering would lower the lattice's part, above all where the spins are disordered. In our test at 300 K, MnF₂, MnO and MnTe, and NiO and Fe₂O₃ with a U, came out at 0.7 to 1.4 times their measured conductivities, but Cr₂O₃ at 3.4 times.", "The strongest bonds set the cubic forces' share, which says little of a loosely held atom.", "The carriers' medians are weighted by the heat that each mode carries, and that of the free path needn't be the product of the other two. These medians follow whichever modes still carry the heat, so more scattering can raise them.", "Branches are counted from the lowest at each wavevector.", "The phonons' mesh has 2,142 wavevectors, and a listed mode's share of the heat is that of all its equivalent wavevectors together. The modes nearest Γ also stand for the longer waves that the mesh misses, so their shares, and those of the lowest frequencies, depend on the mesh. The four-phonon rates are sampled at random, so the lifetime and share of a mode that is scattered mostly that way can be far off.", "Tunnelling between branches is in the conductivity, and is left out of the shares of the heat and of the medians.", "An element's sites are numbered in the order in which the structure lists them.", "The heat capacity and the diffusivity too are the vibrations' alone.", "Wavevectors q are in the reciprocal axes of the conventional cell.", "The remaining notes are on the crystal's structure and ground state.", "In our tests on five chlorides and bromides, the gap in r²SCAN with a U was up to 1.5 eV too narrow. We have tested no fluoride, whose gap may be several eV too narrow.", "r²SCAN+U can choose the wrong magnetic order, or give one to a crystal that really has none."], "caution": "Some of these results are doubtful; see the notes after them.", "structure": {"cell": {"a": 6.607, "b": 6.631, "c": 3.127}, "sites": [["Ni", "2a", 0, 0, 0], ["Co", "2c", 0.5, 0, 0.5], ["F", "4g", 0.3013, 0, 0], ["F", "4j", 0, 0.1943, 0.5]], "relaxed_in": "r²SCAN+U (U = 2.4 eV on Ni and 2.3 eV on Co)", "starting_structure": "a calculated one from the Alexandria database"}, "values": {"conductivity_W_per_m_K": 5.8, "conductivity_by_axis_W_per_m_K": {"a": 4.9, "b": 4.4, "c": 8.1}, "isotopically_pure_conductivity_W_per_m_K": 5.8, "conductivity_in_100_nm_grains_W_per_m_K": 4.9, "conductivity_by_axis_within_one_100_nm_grain_W_per_m_K": {"a": 4.1, "b": 3.8, "c": 6.9}, "frequency_below_which_heat_is_carried_in_100_nm_grains_cm-1": {"50%": 111, "90%": 248}, "percent_of_heat_by_the_lowest_three_branches_in_100_nm_grains": 56, "lattice_thermal_diffusivity_mm2_per_s": 1.7, "isochoric_heat_capacity_MJ_per_m3_K": 3.47, "heat_carriers": {"median_free_path_nm": 7.6, "median_speed_km_per_s": 2.9, "median_lifetime_ps": 2.2, "percent_of_heat_capacity_that_carries_half_the_heat": 3.2}, "frequency_below_which_heat_is_carried_cm-1": {"50%": 99, "90%": 227}, "percent_of_heat_by_frequency_cm-1": {"0 to 50": 22, "50 to 100": 29, "100 to 150": 22, "150 to 200": 12, "200 to 250": 7, "250 to 300": 4, "over 300": 4}, "percent_of_heat_by_branch": {"1": 28, "2": 24, "3": 9, "4": 13, "5": 5, "6": 3, "7 to 18": 17}, "modes_that_carry_the_most_heat": [{"branch": 3, "at": "q = (0, 0, 1/17)", "equivalent_wavevectors": 2, "frequency_cm-1": 42, "speed_km_per_s": 6.7, "lifetime_ps": 18, "percent_of_heat": 1.6}, {"branch": 1, "at": "q = (1/9, 1/7, 1/17)", "equivalent_wavevectors": 8, "frequency_cm-1": 30, "speed_km_per_s": 2.8, "lifetime_ps": 26, "percent_of_heat": 1.3}, {"branch": 2, "at": "q = (1/9, 0, 1/17)", "equivalent_wavevectors": 4, "frequency_cm-1": 29, "speed_km_per_s": 3.5, "lifetime_ps": 32, "percent_of_heat": 1.2}, {"branch": 2, "at": "q = (1/9, 1/7, 0)", "equivalent_wavevectors": 4, "frequency_cm-1": 39, "speed_km_per_s": 5.6, "lifetime_ps": 10, "percent_of_heat": 1.1}, {"branch": 2, "at": "q = (1/9, 0, 0)", "equivalent_wavevectors": 2, "frequency_cm-1": 17, "speed_km_per_s": 3.1, "lifetime_ps": 73, "percent_of_heat": 1.1}, {"branch": 2, "at": "q = (0, 0, 1/17)", "equivalent_wavevectors": 2, "frequency_cm-1": 19, "speed_km_per_s": 3.1, "lifetime_ps": 57, "percent_of_heat": 1.1}, {"branch": 1, "at": "q = (0, 0, 1/17)", "equivalent_wavevectors": 2, "frequency_cm-1": 19, "speed_km_per_s": 3.1, "lifetime_ps": 54, "percent_of_heat": 1.0}, {"branch": 1, "at": "q = (1/9, 1/7, 0)", "equivalent_wavevectors": 4, "frequency_cm-1": 27, "speed_km_per_s": 3.0, "lifetime_ps": 32, "percent_of_heat": 1.0}], "heat_capacity_weighted_anharmonic_linewidth_percent_of_frequency": 4.4, "cubic_forces_at_classical_thermal_displacements_percent_of_harmonic": 28, "four_phonon_percent_of_heat_carrying_phonons_scattering": 18, "tunnelling_percent_of_conductivity": 8}, "ground_state": {"method": "r²SCAN+U", "program": "dft", "energy_above_hull_meV_per_atom": 1, "magnetic_order": "ferrimagnetic"}, "notes_on_the_results": {"notes": ["Those differ slightly, which adds to the error of any difference between the runs, and can by itself fail a check.", "The conductivity would be 24% higher without four-phonon scattering, and 1% lower in the relaxation-time approximation.", "Our own correction for the longest sound waves, which phono3py's mesh samples poorly, gives 6% of the conductivity.", "The grains' walls are taken to scatter every phonon. The conductivity in grains includes 0.46 W/(m K) of tunnelling, which was calculated again with the walls' scattering added to the modes' widths. The values by axis within one grain include tunnelling.", "Tunnelling isn't calculated again for the mean values without four-phonon scattering and with one isotope of each element, but is held at 0.45 W/(m K).", "By the fitted force constants, the lowest optical mode at Γ is 58 cm⁻¹, with 100% of its kinetic energy on F (54% on F1 and 46% on F2); and the lowest mode of the waves that double the cell, at the zone-boundary point q = (1, 0, 0), is 70 cm⁻¹, moving the atoms mostly along a, with 37% of its kinetic energy on Ni, 35% on Co and 28% on F (20% on F1). A mode can be low because its atoms are heavy, so these shares needn't show which atom is held most loosely.", "At 600 K its phonons are strongly damped. Heat then also shifts their frequencies, which is left out, and can change the value by a third or more.", "A separate calculation of its harmonic spectrum, by frozen waves, found no imaginary mode at its own wavevectors."]}, "run_times": {"this_property": ["Drawing of randomly displaced supercells: 2 s on 4 vCPUs (AMD EPYC).", "r²SCAN+U single point, 143 runs (spin-polarised): from 23 s (18 atoms, 12 k-points) to 2.3 min (30 atoms, 8 k-points) on 4 vCPUs (AMD EPYC), summing to 2.1 h.", "r²SCAN+U single point, 16 runs (30 atoms, spin-polarised): from 28 s (18 k-points) to 53 s (3×3×3 k-mesh) on 16 vCPUs (AMD EPYC), summing to 10 min.", "r²SCAN+U single point (24 atoms, 18 k-points, spin-polarised): 7.1 min on 4 vCPUs (AMD EPYC).", "PBEsol+U single point, 5 runs (6 atoms, spin-polarised): from 5 s (64 k-points, light settings) to 9 s (512 k-points) on 4 vCPUs (AMD EPYC), summing to 33 s.", "PBEsol+U search for the lowest filling of the orbitals, 2 runs (6 atoms, 45 k-points, spin-polarised, light settings): 3 to 8 s each on 4 vCPUs (AMD EPYC).", "PBEsol+U relaxation (6 atoms, 128 k-points, spin-polarised, 5 steps): 11 s on 4 vCPUs (AMD EPYC).", "PBEsol+U single point with band energies, 2 runs (6 atoms, 512 k-points, spin-polarised): 8 s (bands at 21 k-points) and 15 s (bands at 154 k-points) on 4 vCPUs (AMD EPYC).", "PBEsol+U DFPT permittivity and Born charges with their ground state (6 atoms, 128 k-points, further k-points of its own for the field's response, spin-polarised): 39 s on 4 vCPUs (AMD EPYC).", "phono3py and FourPhonon, phonon Boltzmann transport with three-phonon scattering and randomly sampled four-phonon processes, after a fit of force constants to given forces (6 atoms, 2,142 three-phonon q-points): 7.8 min on 16 vCPUs (AMD EPYC).", "Together these used 14 vCPU-hours."]}}